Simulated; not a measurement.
{"formula": "Na2SiO3", "space_group": "Cmc2_1", "property": "phonon spectrum", "method": {"name": "harmonic phonons by finite displacements in r²SCAN", "program": "The DFT code for the forces and phonopy 4.13 for the interpolation, with our own scripts for the force constants and sums", "known_error": "In our tests of r²SCAN on insulators without moments, the highest optical frequency at Γ, without any longitudinal shift, was typically 1.3% from the measured one (91 crystals) and the entropy at 298 K 1.2% (62), with nine in ten within about 6 and 4%, but one soft polar mode was 30% too low."}, "notes": ["The force constants are from frozen waves at 8 distinct wavevectors, on a superlattice that is at least 12 Å across.", "The LO–TO splitting is from Born charges and ε∞ found by perturbation theory with r²SCAN.", "The optical frequencies at Γ are without the shift of the longitudinal modes.", "The sums over the modes are given whether or not the crystal survives to each temperature, and leave out anharmonicity and thermal expansion.", "An instability between the calculated wavevectors could be missed, as could a weak one to a uniform strain.", "The Debye temperature is that of a Debye spectrum with the same mean frequency, and can lie far from the usual one, which rests on the sound waves.", "The dispersion's lines are in the reciprocal axes of the conventional cell, and run from Γ up to the wave that doubles the primitive cell. A point with * is interpolated, which is least sure for the lowest branches, and can make a real mode imaginary. At ζ = 0 the longitudinal modes have their shift for that direction.", "Wavevectors q are in the reciprocal axes of the conventional cell.", "The remaining notes are on the crystal's structure and ground state.", "The gap in r²SCAN is typically 20 to 30% too narrow, by our tests."], "structure": {"cell": {"a": 10.514, "b": 6.064, "c": 4.795}, "sites": [["Na", "8b", 0.1654, 0.1616, 0], ["Si", "4a", 0, 0.3418, 0.4611], ["O", "4a", 0, 0.4138, 0.1223], ["O", "8b", 0.1299, 0.2116, 0.5179]], "relaxed_in": "r²SCAN", "starting_structure": "a measured one from the Crystallography Open Database"}, "values": {"has_imaginary_modes": false, "highest_frequency_cm-1": 1108, "optical_frequencies_at_gamma_cm-1": [141, 170, 184, 188, 201, 201, 203, 204, 219, 233, 243, 244, 245, 251, 269, 273, 302, 302, 388, 393, 411, 415, 498, 522, 537, 582, 715, 874, 894, 955, 970, 1021, 1022], "highest_longitudinal_frequency_at_gamma_cm-1": 1108, "frequencies_at_zone_boundary_cm-1": {"q = (1, 0, 0)": [46, 75, 99, 133, 147, 170, 183, 189, 210, 214, 224, 227, 229, 237, 243, 254, 265, 267, 276, 290, 291, 389, 404, 413, 413, 505, 528, 537, 588, 715, 875, 900, 964, 978, 1009, 1103], "q = (1/2, 1/2, 0)": [52, 109, 114, 125, 148, 151, 162, 176, 195, 209, 222, 226, 229, 233, 237, 255, 274, 276, 280, 282, 308, 389, 403, 406, 438, 497, 529, 548, 578, 721, 875, 905, 975, 989, 1040, 1050], "q = (0, 0, 1/2)": [119, 119, 134, 134, 136, 136, 184, 184, 193, 193, 215, 215, 240, 240, 251, 251, 266, 266, 306, 306, 343, 343, 431, 431, 469, 469, 485, 485, 692, 692, 936, 936, 959, 959, 1019, 1019], "q = (1, 0, 1/2)": [123, 123, 141, 141, 152, 152, 178, 178, 187, 187, 212, 212, 235, 235, 254, 254, 267, 267, 293, 293, 338, 338, 421, 421, 476, 476, 490, 490, 685, 685, 925, 925, 958, 958, 1041, 1041], "q = (1/2, 1/2, 1/2)": [123, 123, 133, 133, 153, 153, 177, 177, 190, 190, 201, 201, 240, 240, 251, 251, 283, 283, 304, 304, 335, 335, 431, 431, 448, 448, 492, 492, 692, 692, 931, 931, 957, 957, 1029, 1029]}, "dispersion_cm-1": {"(ζ, 0, 0)": {"ζ = 0": [0, 0, 0, 141, 170, 185, 188, 201, 203, 203, 204, 219, 233, 243, 244, 245, 251, 273, 298, 302, 337, 388, 393, 411, 415, 498, 534, 537, 582, 715, 874, 894, 955, 970, 1021, 1108], "ζ = 1/2*": [35, 59, 105, 123, 162, 168, 178, 187, 195, 203, 214, 228, 235, 238, 247, 250, 262, 273, 290, 296, 313, 388, 399, 410, 415, 502, 530, 538, 586, 715, 875, 897, 959, 974, 1016, 1106], "ζ = 1": [46, 75, 99, 133, 147, 170, 183, 189, 210, 214, 224, 227, 229, 237, 243, 254, 265, 267, 276, 290, 291, 389, 404, 413, 413, 505, 528, 537, 588, 715, 875, 900, 964, 978, 1009, 1103]}, "(0, ζ, 0)": {"ζ = 0": [0, 0, 0, 141, 170, 184, 188, 201, 202, 203, 204, 219, 235, 243, 244, 251, 269, 273, 285, 302, 303, 388, 393, 411, 441, 498, 522, 548, 582, 724, 874, 910, 970, 1021, 1022, 1032], "ζ = 1/2*": [50, 77, 117, 131, 149, 163, 167, 175, 195, 212, 222, 224, 230, 238, 245, 255, 262, 267, 279, 290, 305, 388, 404, 406, 438, 498, 529, 546, 578, 721, 875, 908, 976, 1006, 1014, 1056], "ζ = 1": [46, 75, 99, 133, 147, 170, 183, 189, 210, 214, 224, 227, 229, 237, 243, 254, 265, 267, 276, 290, 291, 389, 404, 413, 413, 505, 528, 537, 588, 715, 875, 900, 964, 978, 1009, 1103]}, "(0, 0, ζ)": {"ζ = 0": [0, 0, 0, 141, 170, 184, 188, 201, 201, 203, 219, 233, 241, 244, 245, 248, 251, 269, 282, 302, 302, 388, 408, 411, 415, 522, 537, 540, 608, 715, 894, 951, 955, 986, 1021, 1022], "ζ = 1/4*": [69, 82, 116, 130, 153, 169, 170, 197, 205, 206, 215, 223, 223, 246, 249, 252, 264, 268, 282, 309, 320, 365, 411, 425, 444, 502, 505, 513, 650, 714, 908, 945, 954, 982, 1019, 1021], "ζ = 1/2": [119, 119, 134, 134, 136, 136, 184, 184, 193, 193, 215, 215, 240, 240, 251, 251, 266, 266, 306, 306, 343, 343, 431, 431, 469, 469, 485, 485, 692, 692, 936, 936, 959, 959, 1019, 1019]}}, "density_of_states": {"bin_width_cm-1": 100, "percent_of_modes": [4, 22, 28, 8, 12, 5, 2, 2, 1, 10, 6, 0]}, "mean_frequency_cm-1": 408, "mean_frequency_by_element_cm-1": {"Na": 210, "Si": 585, "O": 481}, "debye_temperature_of_the_mean_frequency_K": 782, "widest_gap_cm-1": 150, "branch_groups": [{"branches": 28, "range_cm-1": [0, 548], "kinetic_energy_percent": {"O": 46, "Na": 43, "Si": 11}}, {"branches": 2, "range_cm-1": [578, 724], "kinetic_energy_percent": {"O": 50, "Si": 50}}, {"branches": 6, "range_cm-1": [874, 1108], "kinetic_energy_percent": {"O": 68, "Si": 32}}], "zero_point_energy_meV_per_atom": 75.8, "vibrational_free_energy_meV_per_atom": {"50 K": 76, "100 K": 74, "200 K": 66, "298 K": 50, "600 K": -32, "1000 K": -195}, "vibrational_entropy_J_per_K_mol_atoms": {"50 K": 0.9, "100 K": 4.2, "200 K": 12.0, "298 K": 18.6, "600 K": 32.9, "1000 K": 44.8}, "isochoric_heat_capacity_J_per_K_mol_atoms": {"50 K": 2.3, "100 K": 7.8, "200 K": 14.6, "298 K": 18.1, "600 K": 22.4, "1000 K": 23.9}, "isochoric_specific_heat_at_298_K_J_per_g_K": 0.89, "mean_on_site_force_constant_N_per_m": {"Na": 65, "Si": 743, "O": 301}, "rms_displacement_along_one_axis_at_298_K_Å": {"Na": 0.108, "Si": 0.074, "O": 0.098}, "rms_displacement_along_one_axis_at_0_K_Å": {"Na": 0.063, "Si": 0.042, "O": 0.059}, "rms_displacement_by_axis_at_298_K_Å": {"Na": {"a": 0.107, "b": 0.111, "c": 0.106}, "Si": {"a": 0.079, "b": 0.074, "c": 0.068}, "O": {"a": 0.102, "b": 0.1, "c": 0.093}}}, "measured": ["The measured standard entropy is 18.97 J/(K·mol of atoms), at 298 K (quoted by Tanaka, 1965).", "A measured entropy includes any share of the spins and of the conduction electrons, and what expansion adds, which a value at a fixed volume leaves out.", "Measured: heat capacity 111.8 J/(mol K) (298 K).", "Measured: heat capacity 111.9 J/(mol K) (orthorhombic, 298 K).", "Measured: standard entropy 114 J/(mol K), or 19 J/(K·mol of atoms) (rhombic, 298 K).", "Measured: standard entropy 27.2 cal/(mol K) (298 K, crystalline)."], "ground_state": {"method": "r²SCAN", "program": "dft", "energy_above_hull_meV_per_atom": 0, "magnetic_order": "none"}, "notes_on_the_results": {"notes": ["The zone's boundary is listed only where a wave doubles the cell. The softest mode there has 48% of its kinetic energy on Na and 46% on O. O moves furthest."]}, "run_times": {"this_property": ["r²SCAN single point, 89 runs: from 10 s (12 atoms, 64 k-points) to 23 s (24 atoms, 32 k-points) on 4 vCPUs (AMD EPYC), summing to 26 min.", "r²SCAN single point, 38 runs (48 atoms, 16 k-points): 10 to 21 s each on 16 vCPUs, summing to 8.8 min.", "r²SCAN DFPT permittivity and Born charges with their ground state (12 atoms, 72 k-points, further k-points of its own for the field's response): 10 s on 16 vCPUs (AMD EPYC).", "phonopy, phonon spectrum and thermal properties from given force constants (12 atoms): 4 s on 4 vCPUs (AMD EPYC).", "phonopy, phonon density of states from given force constants (12 atoms): 3 s on 4 vCPUs (AMD EPYC).", "phonopy, phonon dispersion from given force constants (12 atoms): 2 s on 4 vCPUs (AMD EPYC).", "Together these used 4.1 vCPU-hours."]}}